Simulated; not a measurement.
{"formula": "BaSrCoO4", "space_group": "P2_1/m", "property": "effective masses", "method": {"name": "r²SCAN+U without spin–orbit coupling or phonons, as the bare bands' conductivity masses, averaged over each edge's carriers at 300 K", "program": "The DFT code and BoltzTraP2 26.3.1"}, "notes": ["A carrier's mass is the harmonic mean over directions.", "The distance to the next band is the least at one k-point, among the states within 0.1 eV of the edge.", "The masses are averaged over magnetic domains.", "The moments are held in their order, which a real crystal may have lost at 300 K. Another order, even of nearly the same energy, can halve or double a heavy mass.", "Values are capped at 50 mₑ. A heavier mass is only rough, and the interpolation's noise can make it far too light.", "These masses can depend strongly on the U, and with the same U two codes differed by a quarter in one of our tests. Real carriers in such a crystal may hop as small polarons, which are left out.", "The remaining notes are on the crystal's structure and ground state.", "In our tests on oxides, the gap in r²SCAN with a U missed measured ones by 0.5 eV on average, and was about as often too wide as too narrow.", "r²SCAN+U can choose the wrong magnetic order, or give one to a crystal that really has none."], "caution": "Some of these results are doubtful; see the notes after them.", "structure": {"cell": {"a": 5.803, "b": 5.835, "c": 7.318, "beta": 108.9}, "sites": [["Ba", "2e", 0.2086, 0.25, 0.428], ["Sr", "2e", 0.2988, 0.25, 0.961], ["Co", "2e", 0.7378, 0.25, 0.8078], ["O", "2e", 0.9116, 0.25, 0.0573], ["O", "2e", 0.9333, 0.25, 0.6614], ["O", "4f", 0.4695, 0.5119, 0.2428]], "relaxed_in": "r²SCAN+U (U = 2.3 eV on Co)", "starting_structure": "a calculated one from the Alexandria database"}, "values": {"electron_mass_mₑ": "over 50", "electron_masses_by_direction_mₑ": {"at 12° from c": 39, "along b": "over 50", "at 12° from the normal to the bc plane": "over 50"}, "electron_density_of_states_mass_mₑ": 23, "effective_density_of_conduction_states_at_300_K_per_cm3": 2.8e+21, "distance_to_the_next_conduction_band_of_its_spin_eV": 0.0, "hole_mass_mₑ": 31, "hole_masses_by_direction_mₑ": {"at 8° from the normal to the ab plane": 21, "along b": 35, "at 8° from a": 44}, "hole_density_of_states_mass_mₑ": 20, "effective_density_of_valence_states_at_300_K_per_cm3": 2.2e+21, "distance_to_the_next_valence_band_of_its_spin_eV": 0.0}, "ground_state": {"method": "r²SCAN+U", "program": "dft", "energy_above_hull_meV_per_atom": 50, "magnetic_order": "antiferromagnetic"}, "notes_on_the_results": {"notes": ["Electrons: 39.2 mₑ at 12° from c, 90 along b and 130 at 12° from the normal to the bc plane, with a harmonic mean of 67. Their density-of-states mass, with all bands and valleys, is 23.3 mₑ. At the edge's own wavevector, the next band of its spin lies 0.04 eV higher. Among the states within 0.1 eV of the edge, that vertical distance falls to zero.", "The gap of these bands, 1.95 eV, is well under HSE06's, 3.29, but HSE06 can overstate the gaps of such compounds, so either may be the nearer.", "The magnetic cell is twice as large as the crystal's primitive cell. That folds the bands, so the next band can be the same one, brought from another wavevector."], "on_the_method": {"known_error": "We have no test on magnets or on bands as narrow as its electrons' and holes', whose masses depend strongly on the functional and the U, and whose real carriers often hop as small polarons."}}, "run_times": {"this_property": ["r²SCAN+U single point with band energies, 5 runs (28 atoms, 100 k-points, spin-polarised): from 34 s (bands at 1 k-point) to 2.5 min (bands at 304 k-points) on 16 vCPUs (AMD EPYC), summing to 8.7 min.", "BoltzTraP2, band interpolation and Boltzmann transport (28 atoms, 24 bands, 325 irreducible k-points): 7 s on 4 vCPUs (AMD EPYC).", "Together these used 2.3 vCPU-hours."]}}